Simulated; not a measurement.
{"formula": "BaSrCa2Se4", "space_group": "P2/m", "property": "lattice thermal conductivity", "of": {"temperature_K": 600}, "method": {"name": "the phonons' Boltzmann equation with three-phonon, four-phonon and isotope scattering, and wave-like tunnelling between branches, on forces from r²SCAN+rVV10", "program": "The DFT code, phono3py 4.13 and FourPhonon 1.3, with our own scripts for the force constants", "known_error": "In our test of r²SCAN near 300 K on 44 crystals that are bonded in three dimensions, it lay typically 13% above single crystals' measured values and 50% above polycrystals', and one in ten was off by a factor of 2."}, "notes": ["Ba and Sr are ordered here on sites with like surroundings, over which a real sample may mix them at random. The conductivity is the ordered model's. Scattering by disorder is left out, so the disordered alloy's may be several times lower, above all where it mixes unlike masses.", "The conductivity is a mean over directions, for the perfect lattice as it is at 0 K, whether or not that survives to this temperature.", "The force constants were fitted to the forces in 178 randomly displaced supercells, with Born charges found by perturbation theory with r²SCAN.", "The strongest bonds set the cubic forces' share, which says little of a loosely held atom.", "The carriers' medians are weighted by the heat that each mode carries, and that of the free path needn't be the product of the other two. These medians follow whichever modes still carry the heat, so more scattering can raise them.", "Branches are counted from the lowest at each wavevector.", "The phonons' mesh has 1,377 wavevectors, and a listed mode's share of the heat is that of all its equivalent wavevectors together. The modes nearest Γ also stand for the longer waves that the mesh misses, so their shares, and those of the lowest frequencies, depend on the mesh. The four-phonon rates are sampled at random, so the lifetime and share of a mode that is scattered mostly that way can be far off.", "Tunnelling between branches is in the conductivity, and is left out of the shares of the heat and of the medians.", "An element's sites are numbered in the order in which the structure lists them.", "Wavevectors q are in the reciprocal axes of the conventional cell.", "The remaining notes are on the crystal's structure and ground state.", "The gap in r²SCAN+rVV10 is typically 20 to 30% too narrow, by our tests."], "structure": {"cell": {"a": 7.554, "b": 4.358, "c": 7.575, "beta": 109.39}, "sites": [["Ba", "1a", 0, 0, 0], ["Sr", "1e", 0.5, 0.5, 0], ["Ca", "1f", 0, 0.5, 0.5], ["Ca", "1g", 0.5, 0, 0.5], ["Se", "2m", 0.2505, 0, 0.7324], ["Se", "2n", 0.264, 0.5, 0.2727]], "relaxed_in": "r²SCAN+rVV10", "starting_structure": "a calculated one from the Alexandria database"}, "values": {"conductivity_W_per_m_K": 2.6, "conductivity_by_axis_W_per_m_K": {"a": 2.5, "b": 2.8, "c": 2.5}, "isotopically_pure_conductivity_W_per_m_K": 2.7, "conductivity_in_100_nm_grains_W_per_m_K": 1.9, "conductivity_by_axis_within_one_100_nm_grain_W_per_m_K": {"a": 1.9, "b": 2.1, "c": 1.8}, "frequency_below_which_heat_is_carried_in_100_nm_grains_cm-1": {"50%": 61, "90%": 119}, "percent_of_heat_by_the_lowest_three_branches_in_100_nm_grains": 64, "lattice_thermal_diffusivity_mm2_per_s": 1.9, "isochoric_heat_capacity_MJ_per_m3_K": 1.4, "heat_carriers": {"median_free_path_nm": 18, "median_speed_km_per_s": 2.2, "median_lifetime_ps": 7.4, "percent_of_heat_capacity_that_carries_half_the_heat": 2.0}, "frequency_below_which_heat_is_carried_cm-1": {"50%": 50, "90%": 110}, "percent_of_heat_by_frequency_cm-1": {"0 to 20": 17, "20 to 40": 22, "40 to 60": 23, "60 to 80": 18, "80 to 100": 8, "100 to 120": 7, "120 to 140": 4, "over 140": 3}, "percent_of_heat_by_branch": {"1": 38, "2": 18, "3": 17, "4": 4, "5": 4, "6": 2, "7 to 24": 16}, "modes_that_carry_the_most_heat": [{"branch": 1, "at": "q = (0, 1/17, 0)", "equivalent_wavevectors": 2, "frequency_cm-1": 10, "speed_km_per_s": 2.2, "lifetime_ps": 370, "percent_of_heat": 3.3}, {"branch": 1, "at": "q = (0, 1/17, 1/9)", "equivalent_wavevectors": 4, "frequency_cm-1": 16, "speed_km_per_s": 2.2, "lifetime_ps": 200, "percent_of_heat": 3.2}, {"branch": 1, "at": "q = (1/9, 1/17, 0)", "equivalent_wavevectors": 4, "frequency_cm-1": 15, "speed_km_per_s": 2.2, "lifetime_ps": 160, "percent_of_heat": 2.6}, {"branch": 2, "at": "q = (1/9, 0, −1/9)", "equivalent_wavevectors": 2, "frequency_cm-1": 14, "speed_km_per_s": 2.2, "lifetime_ps": 230, "percent_of_heat": 2.3}, {"branch": 1, "at": "q = (1/9, 0, −1/9)", "equivalent_wavevectors": 2, "frequency_cm-1": 13, "speed_km_per_s": 2.2, "lifetime_ps": 200, "percent_of_heat": 1.9}, {"branch": 3, "at": "q = (0, 0, 1/9)", "equivalent_wavevectors": 2, "frequency_cm-1": 22, "speed_km_per_s": 4.2, "lifetime_ps": 51, "percent_of_heat": 1.8}, {"branch": 3, "at": "q = (1/9, 0, 0)", "equivalent_wavevectors": 2, "frequency_cm-1": 22, "speed_km_per_s": 4.2, "lifetime_ps": 50, "percent_of_heat": 1.7}, {"branch": 1, "at": "q = (1/9, 1/17, 1/9)", "equivalent_wavevectors": 4, "frequency_cm-1": 22, "speed_km_per_s": 2.2, "lifetime_ps": 110, "percent_of_heat": 1.4}], "heat_capacity_weighted_anharmonic_linewidth_percent_of_frequency": 2.7, "that_linewidth_without_four_phonon_scattering_percent": 1.5, "cubic_forces_at_classical_thermal_displacements_percent_of_harmonic": 25, "four_phonon_percent_of_heat_carrying_phonons_scattering": 15, "tunnelling_percent_of_conductivity": 8}, "ground_state": {"method": "r²SCAN+rVV10", "program": "dft", "energy_above_hull_meV_per_atom": 34, "magnetic_order": "none"}, "notes_on_the_results": {"notes": ["The conductivity would be 24% higher without four-phonon scattering, and unchanged in the relaxation-time approximation.", "Our own correction for the longest sound waves, which phono3py's mesh samples poorly, gives 8% of the conductivity.", "The grains' walls are taken to scatter every phonon. The conductivity in grains includes 0.20 W/(m K) of tunnelling, which was calculated again with the walls' scattering added to the modes' widths. The values by axis within one grain include tunnelling.", "Tunnelling isn't calculated again for the mean values without four-phonon scattering and with one isotope of each element, but is held at 0.20 W/(m K).", "By the fitted force constants, the lowest optical mode at Γ is 67 cm⁻¹, with 44% of its kinetic energy on Se (29% on Se1 and 14% on Se2), 30% on Ba and 20% on Sr; and the lowest mode of the waves that double the cell, at q = (1/2, 0, 1/2), is 48 cm⁻¹, moving the atoms mostly along b, with 50% of its kinetic energy on Ba and 41% on Se (41% on Se2). A mode can be low because its atoms are heavy, so these shares needn't show which atom is held most loosely.", "A separate calculation of its harmonic spectrum, by frozen waves, found no imaginary mode at its own wavevectors."]}, "run_times": {"this_property": ["Drawing of randomly displaced supercells: 2 s on 4 vCPUs (AMD EPYC).", "r²SCAN+rVV10 single point, 156 runs: from 6 s (40 atoms, 4 k-points) to 19 s (40 atoms, 12 k-points) on 16 vCPUs (AMD EPYC), summing to 29 min.", "r²SCAN+rVV10 single point, 26 runs (24 atoms): from 15 s (2×2×2 k-mesh) to 22 s (8 k-points) on 4 vCPUs (AMD EPYC), summing to 7.9 min.", "r²SCAN DFPT permittivity and Born charges with their ground state (8 atoms, 54 k-points, further k-points of its own for the field's response): 23 s on 16 vCPUs (AMD EPYC).", "phono3py and FourPhonon, phonon Boltzmann transport with three-phonon scattering and randomly sampled four-phonon processes, after a fit of force constants to given forces (8 atoms, 1,377 three-phonon q-points): 7.6 min on 16 vCPUs (AMD EPYC).", "Together these used 10 vCPU-hours."]}}